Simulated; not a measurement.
{"material": "amorphous Si₅₀B₄₅Li₅ oxide", "nominal_atomic_percent": {"B": 16.67, "Li": 1.85, "O": 62.96, "Si": 18.52}, "how_its_cells_were_made": "The learned potential PET-MAD-S 1.6 cooled 6 melts of about 98 atoms (starting temperature 4300 to 4500 K) at 120 K/ps, with its pressure corrected to DFT's, to 45% of their starting temperature, and then to 300 K in a few ps. VASP, in r²SCAN+rVV10 without spin, then relaxed each glass's atoms and volume at 0 K. Springs kept the hot anions from pairing. So fast a quench leaves more disorder than a real glass has, and the composition may really crystallise or unmix.", "cell": "Number 3 of 6. One cell's values scatter about the glass's.", "atoms_in_the_cell": {"B": 17, "Li": 1, "O": 64, "Si": 19}, "structure": {"method": "A learned potential's quench, last relaxed in r²SCAN+rVV10 by our DFT code.", "cubic_cell_side_angstrom": 11.321, "positions_angstrom": {"B": [[0.09, 5.84, 6.95], [8.53, 10.51, 5.32], [9.55, 2.61, 5.22], [5.2, 10.0, 3.23], [3.56, 9.96, 6.36], [7.13, 9.7, 4.53], [6.93, 2.67, 4.73], [6.73, 3.65, 7.04], [9.98, 2.64, 9.75], [9.37, 4.89, 10.33], [2.13, 1.4, 3.19], [1.83, 5.02, 5.27], [8.22, 0.97, 10.22], [8.11, 5.78, 0.94], [2.86, 4.82, 9.94], [4.3, 8.46, 1.5], [3.36, 4.39, 0.97]], "Li": [[8.65, 3.04, 0.98]], "O": [[10.65, 2.52, 4.44], [5.12, 1.37, 1.33], [1.63, 8.77, 3.39], [2.93, 7.89, 8.85], [3.49, 4.14, 10.93], [1.75, 0.13, 3.57], [5.21, 11.3, 3.54], [0.52, 9.92, 5.42], [2.79, 4.37, 6.02], [0.56, 7.99, 9.94], [8.38, 9.18, 4.89], [8.64, 5.57, 9.41], [10.67, 1.86, 8.9], [5.79, 0.68, 7.86], [5.72, 5.79, 11.09], [5.43, 8.22, 0.78], [10.85, 10.34, 10.46], [4.54, 4.41, 1.69], [2.16, 10.08, 10.07], [0.93, 6.44, 7.85], [9.82, 2.7, 6.6], [2.15, 4.57, 1.48], [7.26, 11.0, 5.05], [6.3, 3.08, 5.88], [3.67, 2.29, 7.56], [9.93, 2.2, 1.82], [1.1, 3.22, 7.56], [10.62, 10.09, 7.85], [8.86, 2.18, 10.42], [9.01, 8.76, 9.38], [1.2, 2.23, 2.71], [0.98, 9.16, 0.95], [10.08, 5.71, 7.17], [9.12, 5.03, 0.36], [6.16, 9.16, 3.77], [4.91, 9.9, 6.54], [7.9, 7.18, 7.57], [9.57, 11.2, 5.77], [8.3, 2.61, 4.66], [7.69, 4.62, 7.06], [4.66, 9.96, 9.14], [0.84, 6.72, 2.07], [8.72, 0.03, 9.39], [0.45, 0.86, 6.74], [6.13, 2.38, 3.62], [11.17, 4.4, 2.73], [2.69, 10.07, 7.43], [6.46, 3.25, 0.17], [4.27, 9.51, 2.37], [0.6, 5.39, 5.77], [7.05, 9.65, 7.92], [2.08, 5.28, 3.97], [3.13, 4.54, 8.64], [2.0, 5.84, 10.22], [6.11, 3.26, 8.21], [3.15, 9.89, 5.09], [6.54, 7.88, 9.74], [7.03, 0.77, 10.86], [4.79, 1.82, 9.99], [7.84, 7.06, 0.57], [3.44, 1.85, 3.28], [10.29, 3.96, 9.92], [7.23, 5.08, 1.75], [3.15, 7.73, 1.36]], "Si": [[3.12, 9.51, 8.9], [6.36, 7.28, 11.21], [1.73, 10.05, 4.34], [0.82, 9.4, 10.71], [5.05, 2.03, 8.39], [4.97, 1.45, 2.96], [11.17, 2.21, 7.39], [2.67, 3.58, 7.43], [8.6, 5.74, 7.78], [10.99, 10.8, 6.45], [7.63, 8.34, 8.66], [1.2, 5.23, 2.6], [5.8, 1.78, 11.25], [9.81, 10.16, 9.25], [1.59, 7.02, 9.18], [5.63, 10.41, 7.9], [5.92, 4.61, 0.87], [10.97, 2.76, 2.83], [1.66, 8.09, 1.95]]}}, "density": {"method": "The volume that VASP's r²SCAN+rVV10 gave after the learned potential's quench.", "known_error": "It was 4% from the measured density (root mean square) in 45 oxide glasses and dense films.", "g_per_cm3": 2.0}, "thermal_conductivity": {"method": "Calculated by the harmonic theory of Allen and Feldman, in r²SCAN+rVV10 without spin, by our plane-wave PAW DFT code. That relaxed the cell's atoms again at its volume, to 0.003 eV/Å, and found its force constants by perturbation theory, at 500 eV and Γ. They were interpolated to 4×4×4 wavevectors, with the long-ranged forces of the Born charges. A mode's diffusivity sums its couplings to the others by the heat flux, and we gave that sum's delta function a Gaussian's standard deviation of 1.7 meV, which is four spacings of the lower half of the modes. The modes have Bose–Einstein statistics, and the structure is frozen at every temperature. Anharmonicity, the long free paths of sound waves, any electrons' heat and a film's interfaces are left out.", "known_error": "It usually reads low, and it failed its check on films. For about 55 bulk oxide glasses at room temperature, it gave a median 0.8 of the measured value, and 0.65 to 1.1 for eight in ten. About a quarter of those were measured as diffusivities, which we multiplied by our own heat capacities. For 19 oxide and nitride films the median was 0.8 too, but that range was 0.5 to 1.6, and it predicted the changes between one laboratory's films no better than assuming none. In–Zn and In–Ga–Zn oxides read 0.45 to 0.75, and no oxide of Hf or Zr could be checked. Other temperatures are nearly unchecked, and the cold values can be much lower still, as Si₃N₄'s was at 100 K.", "at_300_k_w_per_m_k": 0.699, "along_x_y_and_z_at_300_k_w_per_m_k": [0.78, 0.6, 0.717], "by_temperature_w_per_m_k": {"100 K": 0.342, "150 K": 0.475, "200 K": 0.571, "250 K": 0.643, "300 K": 0.699, "400 K": 0.78, "500 K": 0.834, "600 K": 0.872}}, "dielectric_response": {"method": "Perturbation theory in r²SCAN+rVV10 by our DFT code, on a shifted 2×2×2 mesh, with the ions' part from the harmonic modes at Γ. One soft mode can dominate that part in a cell.", "known_error": "These weren't themselves checked against measurements. In 356 oxide cells both constants were a median 2% above those of a method in VASP, whose static constant erred by about 25% against measured oxides. That one was 1.6 to 1.8 times too high for five of nine films with much La or Zr, and only 0.4 to 0.6 of the four highest measured constants, those of Nb₂O₅, SrTa₂O₆, LaLuO₃ and a bismuth borate.", "electronic_dielectric_constant": 2.1, "static_dielectric_constant": 3.56, "mean_born_charges_e": {"B": 2.18, "Li": 1.03, "O": -1.55, "Si": 3.22}}, "run_times": ["r²SCAN+rVV10 relaxation, perturbation theory with a field and Allen–Feldman sums in our DFT code (101 atoms): 427 s on 16 vCPUs (AMD EPYC)."]}